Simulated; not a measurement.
{"formula": "Nb2IrGa", "space_group": "Pmmm", "property": "optical response and colour of a metal", "method": {"name": "r²SCAN", "program": "dft", "known_error": "In our tests on 21 metals, its reflectance near 633 nm missed the measured one by 4 percentage points in the median, but by 19 to 28 in copper, TiN and AuAl₂, and in an earlier test by 38 in VN."}, "notes": ["The spectrum is that of independent particles, without local fields or spin–orbit coupling. The free electrons' damping isn't calculated, but taken as 0.1 eV. The transitions between bands are smeared by 0.1 eV, and their lifetimes, which would smooth peaks and dips, are left out.", "A reflectance is a flat surface's at normal incidence, and the colour is that of its mirror reflection in daylight. They and ε are means over polarisations. The film is free-standing and has that mean ε, and the sunlight is AM1.5G. The sphere is far smaller than the wavelength, and a value for a range is a mean over photon energy.", "The lowest plasmon is taken as the first energy at which ε₁ rises through zero with an ε₂ under 2, or under 5 if that zero is sharp. The strongest peak of energy loss can lie far higher. Over 8 eV ε₁ often grazes zero, so the plasmon can be many eV wide, and another zero could have counted. Its energy hasn't been tested against measurement."], "structure": {"cell": {"a": 2.855, "b": 4.054, "c": 5.514}, "sites": [["Nb", "2q", 0, 0, 0.2458], ["Ir", "1f", 0.5, 0.5, 0], ["Ga", "1h", 0.5, 0.5, 0.5]], "relaxed_in": "r²SCAN", "starting_structure": "a calculated one from the Alexandria database"}, "values": {"unscreened_plasma_energy_of_free_electrons_eV": 5.74, "least_unscreened_plasma_energy_over_polarisations_eV": 5.19, "polarisation_of_plasmon_and_onset": "along c", "lowest_plasmon_eV": 19.47, "interband_onset_eV": null, "reflectance_percent": {"450 nm": 55, "550 nm": 52, "633 nm": 52, "650 nm": 53}, "permittivity_at_633_nm": {"ε1": 4.0, "ε2": 21}, "interband_ε2": {"0.5 eV": 41, "0.75 eV": 46, "1 eV": 30, "1.25 eV": 23, "1.5 eV": 21, "2 eV": 21, "3 eV": 22, "5 eV": 13}, "colour_CIELAB": {"L*": 77, "a*": 0, "b*": -2, "C*": 2}, "sunlight_absorbed_by_an_opaque_piece_percent": 41, "daylight_through_a_10_nm_film_percent": 20, "width_of_hyperbolic_range_eV": 0.0, "absorption_of_a_small_sphere_in_water_um2_per_um3": {"400 to 700 nm": 10, "700 to 1350 nm": 5.4}, "mean_interband_ε2_from_800_to_2500_nm": 32}, "ground_state": {"method": "r²SCAN", "program": "dft", "energy_above_hull_meV_per_atom": 62, "magnetic_order": "none"}, "notes_on_the_results": {"notes": ["The free electrons' plasma energy is 5.74 eV (5.9 along a, 5.2 along b and 6.1 along c). The plasmon is given for light polarised along c, where the crystal conducts best. That polarisation's ε₁ first rises through zero at 1.27 eV, but with an ε₂ of 31 that is too damped to count as a plasmon. The lowest zero that is sharp, or has little loss, is the plasmon at 19.47 eV.", "For light polarised along c, the ε₂ of the transitions between bands is already over 1 at 0.3 eV, the lowest energy that is looked at, so no onset is given. A clear window, in which it stays under 1 just above the plasmon, is looked for only where the plasmon lies under 5 eV.", "At 633 nm, depending on the polarisation, it reflects 50% along a, 49% along b and 56% along c, a contrast of 7 points.", "The absorption of a small sphere of it in water has no strong, clear peak between 0.5 and 5 eV, but rises to 43 μm² per μm³ by 5 eV. The sphere's plasmon needs ε₁ near −3.5 and a small ε₂.", "From 5.66 eV to 6.44 eV, ε₁ is negative for one polarisation and positive for another, and that is the widest of several such stretches. But to count as hyperbolic it has to be larger in size than ε₂ in both, and no such range is 0.05 eV wide. Within that stretch it comes nearest at 5.92 eV, where ε is −5.8 + 12i along a, 1.7 + 8.4i along b and −5.4 + 10i along c."]}, "run_times": {"this_property": ["r²SCAN single point with independent-particle optics (4 atoms, 924 k-points, 462-point k-mesh for the optics, 64 bands, k·p interpolation between the k-points): 24 s on 4 vCPUs (AMD EPYC)."]}}